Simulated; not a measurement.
{"material": "amorphous Lu₂O₃ on SiGe", "family": "amorphous insulators on silicon, germanium and other cubic channels", "design": {"channel": "SiGe", "host": "Lu", "guest": null, "share": 0.2, "nitrogen": 0}, "what": "one periodic stack of amorphous Lu₂O₃ and SiGe(001), with two interfaces", "formula": "Lu46Ge44O85Si44", "method": "A stack is periodic, with two abrupt interfaces on SiGe(001), and has no native oxide, interlayer, hydrogen or fixed charge. The insulator has just enough extra anions to take the electrons of the faces' cut bonds. The channel is an unstrained, ordered cell of eight atoms, and not a random alloy. The insulator was melted and quenched between the faces by the learned potential PET-MAD, with every mass set to 25 u, under restraints that keep the channel whole, its back bonds free of anions, the anions apart and the film unpolarised. Then r²SCAN relaxed it for up to about eight steps at one k-point, with the channel's inner planes held, and lined up the two sides by the potentials at their atoms. The insulator's edges are medians over 6 cells of the glass alone, which PET-MAD quenched and r²SCAN relaxed. They are from PBE0 with 1/ε∞ of exact exchange, in one snapshot of PET-MAD's zero-point and 300 K vibrations. The channel's edges are HSE06's at r²SCAN's lattice, with the valence edge raised as spin–orbit coupling raises r²SCAN's. The code is our DFT code, but for the channel's lattice and spin–orbit shift and the glass's ε∞, which are VASP's.", "check_against_measurements": {"summary": "This method failed its check, against internal photoemission from one group on 12 channels and photoemission from seven groups on silicon. Between channels, a change in the insulator's conduction edge over the channel's valence edge was 0.68 eV off (root mean square), where 0.5 was allowed and predicting no change gives 0.70. A change of insulator was 0.69 eV off for electrons, against 0.64, and 0.87 for holes, against 0.92. Without silica, both were about twice as far off as predicting no change. Against internal photoemission, the conduction edges of insulators other than silica lay 0.5 eV too low on silicon, on average, and 0.5 eV too high on germanium. Barriers for holes were 0.7 eV too high on average, and Al₂O₃'s and HfO₂'s on silicon 0.9 to 2.3 eV too high. Nine of the alloy channels weren't compared, SiGe among them. The channel's gap, which the barrier for electrons subtracts, is unchecked, as are the density, the permittivity and the bonds.", "properties": {}}, "caveats": ["The potential feels no long-range field, and it sets where the ions near the interface end up, and so the interface's dipole. Melting eight pairs again in r²SCAN moved their mean barriers by up to 0.7 eV, and the standard errors leave that out.", "A stack has a gap if r²SCAN gives it over 0.3 eV at its one k-point. The others are averaged in, and the mean is unsound if they are the majority.", "By our own rule, a cell is partly crystallised if its cations' strongest Bragg peak is over half a perfect crystal's. Glassy ones have 0.15 to 0.4 of it, and some lie between.", "The hybrid's gaps of these glasses can miss those of real films by about 2 eV either way. Silica's is 9.9 eV against a measured 8.9 (Afanas'ev and Stesmans, 2000)."], "this_stack": {"electron_barrier_ev": 2.569, "hole_barrier_ev": 2.045, "r2scan_gap_at_one_k_point_ev": 0.492}, "mean_of_all_stacks": {"electron_barrier_ev": 2.129, "hole_barrier_ev": 2.485, "percent_with_a_gap": 90.0}, "partly_crystallised": false, "strongest_bragg_peak_of_the_cations": 0.348, "mean_atom_of_the_channel_faces": {"bonds_to_insulator_anions": 1.938, "bonds_to_insulator_cations": 0.0, "bonds_along_the_face": 0.0, "share_with_under_four_bonds": 0.062}, "largest_force_left_ev_angstrom": 0.12, "quench_ps": 13.8, "structure_from_learned_potential": {"lattice_angstrom": [[11.106, 0.0, 0.0], [0.0, 11.106, 0.0], [0.0, 0.0, 31.073]], "sites_fractional": [["Si", 0.9731, 0.9716, 0.4475], ["Ge", 0.2604, 0.2574, 0.4353], ["Si", 0.0203, 0.5172, 0.4505], ["Ge", 0.2442, 0.7237, 0.4546], ["Si", 0.5196, 0.0108, 0.445], ["Ge", 0.7336, 0.2338, 0.4552], ["Si", 0.4876, 0.4651, 0.449], ["Ge", 0.7451, 0.7645, 0.4421], ["Si", 0.1148, 0.3826, 0.4001], ["Ge", 0.3831, 0.1134, 0.398], ["Si", 0.1225, 0.866, 0.4069], ["Ge", 0.3847, 0.6168, 0.4055], ["Si", 0.6268, 0.364, 0.4033], ["Ge", 0.8762, 0.1271, 0.4047], ["Si", 0.6164, 0.8793, 0.3963], ["Ge", 0.878, 0.6194, 0.4046], ["Si", 0.0003, 0.2478, 0.3581], ["Ge", 0.2409, 0.9931, 0.3587], ["Si", 0.0021, 0.7467, 0.3591], ["Ge", 0.2489, 0.5038, 0.3578], ["Si", 0.5036, 0.2483, 0.3566], ["Ge", 0.7503, 0.0044, 0.3567], ["Si", 0.4982, 0.7449, 0.3575], ["Ge", 0.7454, 0.4982, 0.3593], ["Si", 0.1223, 0.125, 0.3127], ["Ge", 0.3778, 0.375, 0.3127], ["Si", 0.1223, 0.625, 0.3127], ["Ge", 0.3778, 0.875, 0.3127], ["Si", 0.6223, 0.125, 0.3127], ["Ge", 0.8778, 0.375, 0.3127], ["Si", 0.6223, 0.625, 0.3127], ["Ge", 0.8778, 0.875, 0.3127], ["Si", 0.0027, 0.0, 0.2681], ["Ge", 0.2472, 0.25, 0.2681], ["Si", 0.0027, 0.5, 0.2681], ["Ge", 0.2472, 0.75, 0.2681], ["Si", 0.5027, 0.0, 0.2681], ["Ge", 0.7472, 0.25, 0.2681], ["Si", 0.5027, 0.5, 0.2681], ["Ge", 0.7472, 0.75, 0.2681], ["Si", 0.1223, 0.375, 0.2234], ["Ge", 0.3778, 0.125, 0.2234], ["Si", 0.1223, 0.875, 0.2234], ["Ge", 0.3778, 0.625, 0.2234], ["Si", 0.6223, 0.375, 0.2234], ["Ge", 0.8778, 0.125, 0.2234], ["Si", 0.6223, 0.875, 0.2234], ["Ge", 0.8778, 0.625, 0.2234], ["Si", 0.0027, 0.25, 0.1787], ["Ge", 0.2472, 0.0, 0.1787], ["Si", 0.0027, 0.75, 0.1787], ["Ge", 0.2472, 0.5, 0.1787], ["Si", 0.5027, 0.25, 0.1787], ["Ge", 0.7472, 0.0, 0.1787], ["Si", 0.5027, 0.75, 0.1787], ["Ge", 0.7472, 0.5, 0.1787], ["Si", 0.1223, 0.125, 0.134], ["Ge", 0.3778, 0.375, 0.134], ["Si", 0.1223, 0.625, 0.134], ["Ge", 0.3778, 0.875, 0.134], ["Si", 0.6223, 0.125, 0.134], ["Ge", 0.8778, 0.375, 0.134], ["Si", 0.6223, 0.625, 0.134], ["Ge", 0.8778, 0.875, 0.134], ["Si", 0.9993, 0.0032, 0.0885], ["Ge", 0.2472, 0.2479, 0.091], ["Si", 0.0005, 0.5036, 0.0874], ["Ge", 0.2456, 0.7521, 0.0865], ["Si", 0.5015, 0.0009, 0.0877], ["Ge", 0.7464, 0.253, 0.0868], ["Si", 0.5032, 0.5041, 0.0902], ["Ge", 0.7462, 0.7518, 0.0873], ["Si", 0.1243, 0.3709, 0.0469], ["Ge", 0.3756, 0.1292, 0.0444], ["Si", 0.117, 0.8821, 0.0418], ["Ge", 0.3896, 0.6318, 0.044], ["Si", 0.6205, 0.3866, 0.0435], ["Ge", 0.8777, 0.1283, 0.0416], ["Si", 0.6203, 0.8791, 0.0416], ["Ge", 0.8775, 0.6306, 0.0398], ["Si", 0.0135, 0.2469, 0.9997], ["Ge", 0.2222, 0.0327, 0.9971], ["Si", 0.9795, 0.7792, 0.996], ["Ge", 0.282, 0.4718, 0.0069], ["Si", 0.4934, 0.2631, 0.0026], ["Ge", 0.7589, 0.9906, 0.9936], ["Si", 0.5109, 0.7506, 0.9947], ["Ge", 0.7175, 0.5365, 0.9935], ["O", 0.0569, 0.8948, 0.7596], ["Lu", 0.9136, 0.3463, 0.7436], ["Lu", 0.2918, 0.0545, 0.6241], ["O", 0.7996, 0.1848, 0.715], ["O", 0.3216, 0.1976, 0.7616], ["O", 0.81, 0.8822, 0.7299], ["O", 0.1185, 0.9997, 0.5969], ["Lu", 0.6312, 0.3805, 0.8402], ["O", 0.1222, 0.6163, 0.4633], ["O", 0.4991, 0.0209, 0.8649], ["O", 0.9822, 0.2124, 0.5617], ["O", 0.641, 0.8572, 0.5714], ["O", 0.26, 0.2645, 0.877], ["O", 0.1561, 0.6828, 0.602], ["O", 0.7492, 0.5069, 0.9394], ["O", 0.8847, 0.8887, 0.5849], ["Lu", 0.892, 0.8744, 0.9043], ["Lu", 0.44, 0.3759, 0.7578], ["O", 0.0158, 0.1919, 0.7715], ["Lu", 0.14, 0.5403, 0.6526], ["O", 0.3436, 0.8966, 0.7883], ["Lu", 0.19, 0.5374, 0.7515], ["Lu", 0.1267, 0.1053, 0.5382], ["O", 0.7659, 0.5243, 0.8554], ["O", 0.3598, 0.4987, 0.7114], ["O", 0.5529, 0.0084, 0.7511], ["O", 0.9772, 0.9261, 0.6698], ["Lu", 0.1454, 0.6318, 0.9127], ["O", 0.3938, 0.3592, 0.9806], ["Lu", 0.3646, 0.6242, 0.8354], ["O", 0.6577, 0.6727, 0.6836], ["O", 0.0224, 0.7469, 0.9473], ["O", 0.2706, 0.1991, 0.5758], ["O", 0.3116, 0.5016, 0.6252], ["Lu", 0.1568, 0.8622, 0.8213], ["Lu", 0.936, 0.0417, 0.7313], ["O", 0.7886, 0.4411, 0.6995], ["O", 0.2942, 0.2192, 0.6692], ["Lu", 0.4089, 0.3287, 0.6277], ["O", 0.6389, 0.7671, 0.7779], ["O", 0.417, 0.961, 0.5841], ["O", 0.9433, 0.3248, 0.9652], ["Lu", 0.2756, 0.8243, 0.7286], ["O", 0.5337, 0.2458, 0.8037], ["O", 0.4642, 0.9401, 0.4842], ["O", 0.2408, 0.0183, 0.8563], ["Lu", 0.3802, 0.162, 0.8353], ["O", 0.2408, 0.522, 0.9561], ["O", 0.8727, 0.8732, 0.9816], ["Lu", 0.927, 0.595, 0.8284], ["O", 0.6987, 0.0715, 0.5394], ["O", 0.9777, 0.0237, 0.877], ["O", 0.6509, 0.935, 0.6547], ["O", 0.7991, 0.0337, 0.7985], ["Lu", 0.1416, 0.3935, 0.8436], ["O", 0.7409, 0.0036, 0.937], ["Lu", 0.6979, 0.5879, 0.7438], ["O", 0.6836, 0.7586, 0.4937], ["O", 0.1417, 0.6825, 0.702], ["Lu", 0.8226, 0.5184, 0.6342], ["O", 0.4402, 0.8177, 0.9575], ["Lu", 0.8983, 0.1693, 0.8338], ["Lu", 0.6095, 0.8515, 0.7131], ["Lu", 0.8771, 0.3902, 0.9064], ["O", 0.7889, 0.3079, 0.7951], ["O", 0.0957, 0.4102, 0.708], ["O", 0.7216, 0.6288, 0.5941], ["Lu", 0.4634, 0.5993, 0.6631], ["O", 0.2171, 0.2009, 0.4865], ["O", 0.536, 0.5104, 0.4942], ["Lu", 0.0201, 0.4055, 0.5535], ["O", 0.2437, 0.7609, 0.8761], ["O", 0.0289, 0.1557, 0.6821], ["O", 0.3002, 0.7359, 0.5079], ["O", 0.5707, 0.4362, 0.6421], ["Lu", 0.0386, 0.8225, 0.616], ["O", 0.6151, 0.117, 0.4528], ["Lu", 0.6014, 0.5095, 0.5624], ["Lu", 0.3668, 0.8941, 0.8996], ["Lu", 0.7897, 0.2293, 0.5538], ["O", 0.7761, 0.4062, 0.5736], ["O", 0.8679, 0.6608, 0.7658], ["O", 0.5067, 0.5148, 0.8751], ["Lu", 0.9625, 0.7671, 0.7143], ["O", 0.0158, 0.011, 0.4946], ["O", 0.2524, 0.001, 0.9428], ["Lu", 0.1653, 0.234, 0.719], ["O", 0.0307, 0.4686, 0.7913], ["Lu", 0.6195, 0.1351, 0.9062], ["O", 0.4638, 0.6527, 0.5789], ["O", 0.3773, 0.3638, 0.4582], ["Lu", 0.4732, 0.8249, 0.5404], ["O", 0.4993, 0.2708, 0.8841], ["O", 0.9151, 0.691, 0.6508], ["O", 0.0173, 0.5161, 0.8829], ["Lu", 0.678, 0.2763, 0.6684], ["O", 0.568, 0.1843, 0.9691], ["O", 0.294, 0.4399, 0.7979], ["Lu", 0.642, 0.6473, 0.8913], ["O", 0.9996, 0.466, 0.6156], ["O", 0.5117, 0.1629, 0.642], ["Lu", 0.1342, 0.1217, 0.9], ["Lu", 0.7471, 0.789, 0.6258], ["O", 0.5552, 0.259, 0.719], ["O", 0.4847, 0.3505, 0.5644], ["Lu", 0.7784, 0.9053, 0.5284], ["Lu", 0.3789, 0.3997, 0.909], ["O", 0.5745, 0.4926, 0.7823], ["Lu", 0.3352, 0.3149, 0.5276], ["O", 0.0166, 0.2707, 0.8732], ["O", 0.11, 0.1507, 0.9768], ["O", 0.4881, 0.7598, 0.8609], ["Lu", 0.6716, 0.1619, 0.7664], ["O", 0.9829, 0.7766, 0.8444], ["O", 0.2037, 0.4438, 0.5399], ["O", 0.9605, 0.4533, 0.4909], ["O", 0.6099, 0.6568, 0.9724], ["O", 0.7514, 0.7974, 0.8676], ["Lu", 0.8141, 0.8397, 0.7994], ["Lu", 0.2836, 0.6059, 0.5633], ["Lu", 0.5182, 0.8916, 0.811], ["O", 0.4347, 0.7576, 0.7018], ["O", 0.2585, 0.5165, 0.8749], ["O", 0.7571, 0.249, 0.8794], ["O", 0.3001, 0.9771, 0.6875], ["O", 0.2289, 0.693, 0.7887], ["Lu", 0.9507, 0.0834, 0.6284], ["Lu", 0.4255, 0.1117, 0.711], ["O", 0.86, 0.8798, 0.4589], ["Lu", 0.5972, 0.0336, 0.6006], ["O", 0.7721, 0.1653, 0.6182]]}, "structure_after_r2scan": {"lattice_angstrom": [[11.106, 0.0, 0.0], [0.0, 11.106, 0.0], [0.0, 0.0, 31.073]], "sites_fractional": [["Si", 0.9736, 0.9732, 0.4493], ["Ge", 0.2631, 0.2585, 0.4377], ["Si", 0.0209, 0.5156, 0.4518], ["Ge", 0.244, 0.722, 0.456], ["Si", 0.5208, 0.0091, 0.446], ["Ge", 0.7307, 0.2333, 0.4595], ["Si", 0.4915, 0.4629, 0.4501], ["Ge", 0.7455, 0.7656, 0.4437], ["Si", 0.1171, 0.3807, 0.4013], ["Ge", 0.3828, 0.1146, 0.3992], ["Si", 0.1238, 0.8682, 0.4073], ["Ge", 0.3864, 0.6166, 0.4058], ["Si", 0.6288, 0.3619, 0.4029], ["Ge", 0.8747, 0.1303, 0.4055], ["Si", 0.6185, 0.8783, 0.3966], ["Ge", 0.8768, 0.6191, 0.4054], ["Si", 0.0005, 0.2482, 0.3586], ["Ge", 0.2422, 0.994, 0.3588], ["Si", 0.0016, 0.7471, 0.3603], ["Ge", 0.2493, 0.503, 0.3587], ["Si", 0.5035, 0.2483, 0.3574], ["Ge", 0.7516, 0.0048, 0.3577], ["Si", 0.4989, 0.7457, 0.3576], ["Ge", 0.7455, 0.4978, 0.3593], ["Si", 0.1223, 0.125, 0.3127], ["Ge", 0.3778, 0.375, 0.3127], ["Si", 0.1223, 0.625, 0.3127], ["Ge", 0.3778, 0.875, 0.3127], ["Si", 0.6223, 0.125, 0.3127], ["Ge", 0.8778, 0.375, 0.3127], ["Si", 0.6223, 0.625, 0.3127], ["Ge", 0.8778, 0.875, 0.3127], ["Si", 0.0027, 0.0, 0.2681], ["Ge", 0.2472, 0.25, 0.2681], ["Si", 0.0027, 0.5, 0.2681], ["Ge", 0.2472, 0.75, 0.2681], ["Si", 0.5027, 0.0, 0.2681], ["Ge", 0.7472, 0.25, 0.2681], ["Si", 0.5027, 0.5, 0.2681], ["Ge", 0.7472, 0.75, 0.2681], ["Si", 0.1223, 0.375, 0.2234], ["Ge", 0.3778, 0.125, 0.2234], ["Si", 0.1223, 0.875, 0.2234], ["Ge", 0.3778, 0.625, 0.2234], ["Si", 0.6223, 0.375, 0.2234], ["Ge", 0.8778, 0.125, 0.2234], ["Si", 0.6223, 0.875, 0.2234], ["Ge", 0.8778, 0.625, 0.2234], ["Si", 0.0027, 0.25, 0.1787], ["Ge", 0.2472, 0.0, 0.1787], ["Si", 0.0027, 0.75, 0.1787], ["Ge", 0.2472, 0.5, 0.1787], ["Si", 0.5027, 0.25, 0.1787], ["Ge", 0.7472, 0.0, 0.1787], ["Si", 0.5027, 0.75, 0.1787], ["Ge", 0.7472, 0.5, 0.1787], ["Si", 0.1223, 0.125, 0.134], ["Ge", 0.3778, 0.375, 0.134], ["Si", 0.1223, 0.625, 0.134], ["Ge", 0.3778, 0.875, 0.134], ["Si", 0.6223, 0.125, 0.134], ["Ge", 0.8778, 0.375, 0.134], ["Si", 0.6223, 0.625, 0.134], ["Ge", 0.8778, 0.875, 0.134], ["Si", 0.9979, 0.0035, 0.0894], ["Ge", 0.2475, 0.2483, 0.0914], ["Si", 0.0016, 0.5019, 0.0882], ["Ge", 0.247, 0.7511, 0.0878], ["Si", 0.5008, 0.0015, 0.0885], ["Ge", 0.7465, 0.2523, 0.0876], ["Si", 0.5016, 0.5046, 0.0907], ["Ge", 0.748, 0.7509, 0.0887], ["Si", 0.1255, 0.3718, 0.0469], ["Ge", 0.3755, 0.1292, 0.0448], ["Si", 0.1195, 0.8822, 0.0444], ["Ge", 0.3862, 0.6305, 0.044], ["Si", 0.6201, 0.3856, 0.0449], ["Ge", 0.8759, 0.1261, 0.0422], ["Si", 0.6224, 0.8782, 0.044], ["Ge", 0.8795, 0.6285, 0.0418], ["Si", 0.0139, 0.2444, 0.0021], ["Ge", 0.222, 0.0309, 0.9991], ["Si", 0.985, 0.7764, 0.0003], ["Ge", 0.2778, 0.4747, 0.005], ["Si", 0.4911, 0.266, 0.0039], ["Ge", 0.7618, 0.9823, 0.9954], ["Si", 0.5146, 0.7501, 0.9983], ["Ge", 0.7199, 0.5349, 0.9973], ["O", 0.0202, 0.8895, 0.7743], ["Lu", 0.9113, 0.3458, 0.7488], ["Lu", 0.3039, 0.0482, 0.6252], ["O", 0.7989, 0.1793, 0.72], ["O", 0.319, 0.1737, 0.7646], ["O", 0.8085, 0.8914, 0.732], ["O", 0.122, 0.0007, 0.5995], ["Lu", 0.6263, 0.3778, 0.8428], ["O", 0.1212, 0.6171, 0.4631], ["O", 0.4971, 0.0254, 0.8672], ["O", 0.9851, 0.213, 0.5654], ["O", 0.6493, 0.8533, 0.5716], ["O", 0.2556, 0.261, 0.88], ["O", 0.1657, 0.6846, 0.6073], ["O", 0.7549, 0.5066, 0.9438], ["O", 0.8922, 0.8855, 0.5871], ["Lu", 0.9133, 0.8576, 0.9065], ["Lu", 0.4346, 0.3751, 0.7577], ["O", 0.0085, 0.1882, 0.7764], ["Lu", 0.1521, 0.5383, 0.6574], ["O", 0.3556, 0.8821, 0.7914], ["Lu", 0.1794, 0.535, 0.7566], ["Lu", 0.1287, 0.1058, 0.5412], ["O", 0.7646, 0.5136, 0.8598], ["O", 0.3544, 0.5055, 0.713], ["O", 0.552, 0.0042, 0.7511], ["O", 0.9871, 0.9277, 0.6746], ["Lu", 0.1461, 0.6362, 0.9073], ["O", 0.3916, 0.3611, 0.9819], ["Lu", 0.3838, 0.637, 0.8379], ["O", 0.6679, 0.6672, 0.6889], ["O", 0.0375, 0.7393, 0.9536], ["O", 0.2746, 0.1973, 0.5781], ["O", 0.3195, 0.4974, 0.6261], ["Lu", 0.1681, 0.8562, 0.8244], ["Lu", 0.9408, 0.0439, 0.732], ["O", 0.7879, 0.4332, 0.7027], ["O", 0.2925, 0.2222, 0.6739], ["Lu", 0.41, 0.3201, 0.6293], ["O", 0.6434, 0.7676, 0.7802], ["O", 0.4219, 0.9497, 0.5838], ["O", 0.9408, 0.3218, 0.9684], ["Lu", 0.2921, 0.81, 0.7292], ["O", 0.5261, 0.2493, 0.8046], ["O", 0.4645, 0.9366, 0.4845], ["O", 0.243, 0.014, 0.8588], ["Lu", 0.3736, 0.1617, 0.836], ["O", 0.242, 0.5215, 0.9534], ["O", 0.8788, 0.8686, 0.9833], ["Lu", 0.9206, 0.602, 0.8357], ["O", 0.7053, 0.0695, 0.5409], ["O", 0.9782, 0.0124, 0.8778], ["O", 0.6551, 0.9297, 0.6551], ["O", 0.7545, 0.0275, 0.8131], ["Lu", 0.1329, 0.3852, 0.8446], ["O", 0.7356, 0.9978, 0.9401], ["Lu", 0.6948, 0.5905, 0.7503], ["O", 0.6855, 0.7598, 0.4952], ["O", 0.141, 0.6863, 0.7062], ["Lu", 0.8293, 0.5187, 0.6396], ["O", 0.4461, 0.8206, 0.9614], ["Lu", 0.8884, 0.1603, 0.8371], ["Lu", 0.6162, 0.8507, 0.7141], ["Lu", 0.8766, 0.3842, 0.9086], ["O", 0.7811, 0.3027, 0.7985], ["O", 0.0884, 0.4143, 0.7113], ["O", 0.7146, 0.6205, 0.6008], ["Lu", 0.4729, 0.5922, 0.6636], ["O", 0.2206, 0.1999, 0.4883], ["O", 0.5471, 0.5099, 0.4938], ["Lu", 0.0131, 0.4092, 0.5575], ["O", 0.2706, 0.7596, 0.8778], ["O", 0.0305, 0.1618, 0.686], ["O", 0.3012, 0.7317, 0.5087], ["O", 0.5731, 0.4255, 0.6448], ["Lu", 0.0458, 0.8226, 0.6206], ["O", 0.6163, 0.1153, 0.4539], ["Lu", 0.6076, 0.5041, 0.5631], ["Lu", 0.3791, 0.8966, 0.9025], ["Lu", 0.7921, 0.2284, 0.558], ["O", 0.7952, 0.4105, 0.5741], ["O", 0.8676, 0.6631, 0.7704], ["O", 0.5089, 0.5193, 0.8797], ["Lu", 0.9599, 0.7649, 0.7179], ["O", 0.0131, 0.0119, 0.4969], ["O", 0.2535, 0.9974, 0.9453], ["Lu", 0.1685, 0.2413, 0.7246], ["O", 0.0183, 0.4706, 0.7954], ["Lu", 0.6181, 0.1345, 0.9081], ["O", 0.4693, 0.6454, 0.5772], ["O", 0.3804, 0.3648, 0.4602], ["Lu", 0.4837, 0.8163, 0.5401], ["O", 0.4988, 0.2736, 0.8863], ["O", 0.9168, 0.6933, 0.6537], ["O", 0.0162, 0.5055, 0.8858], ["Lu", 0.685, 0.2766, 0.6734], ["O", 0.5663, 0.1865, 0.9711], ["O", 0.2662, 0.3962, 0.7911], ["Lu", 0.651, 0.642, 0.8954], ["O", 0.0087, 0.471, 0.6198], ["O", 0.4932, 0.143, 0.6415], ["Lu", 0.1331, 0.1161, 0.9015], ["Lu", 0.7517, 0.7864, 0.6264], ["O", 0.5494, 0.2542, 0.7192], ["O", 0.4901, 0.3471, 0.5651], ["Lu", 0.7884, 0.9059, 0.5301], ["Lu", 0.3736, 0.4019, 0.909], ["O", 0.557, 0.4994, 0.7869], ["Lu", 0.3341, 0.3166, 0.5303], ["O", 0.0102, 0.2599, 0.876], ["O", 0.1095, 0.1474, 0.9791], ["O", 0.5122, 0.767, 0.8652], ["Lu", 0.6638, 0.1595, 0.7692], ["O", 0.0291, 0.7521, 0.8618], ["O", 0.2006, 0.4442, 0.5425], ["O", 0.9614, 0.4544, 0.4926], ["O", 0.6148, 0.6564, 0.9769], ["O", 0.789, 0.7649, 0.867], ["Lu", 0.8195, 0.8492, 0.7996], ["Lu", 0.285, 0.6036, 0.5662], ["Lu", 0.5319, 0.9004, 0.8131], ["O", 0.4457, 0.753, 0.7003], ["O", 0.2614, 0.5156, 0.8691], ["O", 0.7545, 0.2473, 0.8828], ["O", 0.2988, 0.9657, 0.6884], ["O", 0.2357, 0.6872, 0.7917], ["Lu", 0.9588, 0.0869, 0.6315], ["Lu", 0.4201, 0.1025, 0.7128], ["O", 0.8614, 0.8801, 0.459], ["Lu", 0.5992, 0.0281, 0.6016], ["O", 0.7736, 0.1656, 0.6219]]}, "definitions": "The barrier for holes is the channel's valence edge less the insulator's, and that for electrons is the insulator's conduction edge less the channel's. By our own rule, the glass's valence edge passes over one filled level for every 20 anions, which in oxides usually puts it 0.2 to 0.7 eV under the highest, and with nitrogen can put it further. Its conduction edge passes over up to as many empty levels that are spread over fewer than ten atoms.", "run_times": ["r²SCAN and HSE06 on the channel's crystal in our DFT code (8 atoms): 40 s on 16 vCPUs (AMD EPYC).", "melt, quench and vibrations of the glass with PET-MAD, 6 runs (100 atoms): 776 to 1,995 s each on 4 vCPUs (AMD EPYC, Intel Xeon).", "r²SCAN relaxation of the glass in our DFT code, 6 runs (100 atoms): 135 to 831 s each on 16 vCPUs (AMD EPYC).", "levels of the glass in our DFT code, once with HSE06 and twice with dielectric-dependent PBE0, 6 runs (100 atoms): 531 to 915 s each on 16 vCPUs (AMD EPYC, Intel Xeon).", "melt and quench of the insulator on the channel with PET-MAD, 10 runs (219 atoms): 887 to 3,743 s each on 16 vCPUs (AMD EPYC, Intel Xeon).", "r²SCAN relaxation of the stack in our DFT code, 10 runs (219 atoms): 185 to 736 s each on 16 vCPUs (AMD EPYC, Intel Xeon)."]}